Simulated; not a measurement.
{"formula": "Sc3MgGa", "space_group": "Cmcm", "property": "Bader charges", "method": {"name": "r²SCAN, with Bader's analysis of the density", "program": "our DFT code", "known_error": "In our tests on over 100 crystals, our DFT code's and VASP's mean charges of an element differed by 0.01 e in the median, and by about 0.3 e at most, in perchlorates, where our DFT code's match a calculation with all the electrons."}, "notes": ["A Bader charge is not an oxidation state: in a salt it's usually smaller, and in an alloy it also counts how the atoms share the space.", "Our own script averages the atoms' charges, and gives any maximum of the density on a bond between two like atoms of a non-metal or metalloid to those atoms.", "Electrons between the atoms, as in an electride, count as an atom's unless the density has a maximum there.", "The remaining notes are on the crystal's structure and ground state.", "r²SCAN can give a metal moments that are too large, or that the real one lacks, and can choose the wrong order."], "caution": "Some of these results are doubtful; see the notes after them.", "values": {"mean_charges_e": {"Sc": null, "Mg": 0.33, "Ga": -2.87}, "mean_basin_volumes_Å3": {"Sc": 16.3, "Mg": 15.8, "Ga": 39.0}, "electrons_outside_the_atoms_per_formula_unit": null}, "structure": {"cell": {"a": 4.771, "b": 18.788, "c": 4.77}, "sites": [["Sc", "4c", 0, 0.0569, 0.25], ["Sc", "4c", 0, 0.2498, 0.25], ["Sc", "4c", 0, 0.4414, 0.25], ["Mg", "4c", 0, 0.8461, 0.25], ["Ga", "4c", 0, 0.6573, 0.25]], "relaxed_in": "r²SCAN", "starting_structure": "a calculated one from the Alexandria database"}, "ground_state": {"method": "r²SCAN", "program": "our DFT code", "energy_above_hull_meV_per_atom": 48, "magnetic_order": "ferrimagnetic"}, "notes_on_the_results": {"notes": ["The density has maxima away from the nuclei, whose 0.40 electrons per formula unit belong to no atom.", "Some are so faint that a small change of the density could remove them. Sc has +0.98 e with them and about +0.85 without, so its charge is not settled.", "The basins leave out 3% of the cell, where the density is under 0.001 electrons per bohr³ or belongs to no atom."]}, "run_times": {"this_property": ["Our DFT code, r²SCAN single point with Bader charges (10 atoms, 448 k-points, spin-polarised): 35 s on 16 vCPUs (AMD EPYC)."]}}